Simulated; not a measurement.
{"series": "Ions by the loss of Cl from ZrF₃₋ₙClₙ, in the gas", "what_changes": "the number of F ligands that Cl replaces, n", "about": "These values are gathered from the members' own records, and the series may have further members that aren't given here. A pair of members is compared in the methods that have both. The methods disagree on it if two put it in opposite orders, each by more than any stated margin, and it's otherwise too close to tell if one is within that margin. Signs are counted likewise. A percentage is null where the mean size is within the margin. Agreement between methods doesn't show that they're right.", "quantities": [{"quantity": "the threshold at 0 K of dissociative attachment, with the electron on what is lost, in eV", "methods_and_checks": ["A threshold is the least energy that an electron has to bring for the parts at rest, with no barrier or resonance calculated, and a negative one means that the step gives out energy. Single points in PySCF, in a triple-zeta basis with diffuse functions (quadruple zeta for CCSD(T)), on ωB97X-D3(BJ) structures, with a shared spin–orbit shift and, unless the value is vertical, zero-point energy. A member may never have been made. Each ion has the lowest form that any start reached. Other isomers weren't searched for, and may lie lower. Thresholds of attachment aren't checked against measurements."], "members": [{"member": "e⁻ + ZrF2Cl → ZrF2 + Cl⁻", "note": "The singlet of ZrF2 lies too close to its triplet to be sure of its spin.", "ωB97M-V": 1.81, "PBE0-D3(BJ)": 1.8, "r²SCAN-D4": 1.81, "B2GP-PLYP-D3(BJ)": 1.89, "CCSD(T)": 1.87}, {"member": "e⁻ + ZrFCl2 → ZrFCl + Cl⁻", "ωB97M-V": 1.77, "PBE0-D3(BJ)": 1.77, "r²SCAN-D4": 1.78, "B2GP-PLYP-D3(BJ)": 1.86, "CCSD(T)": 1.84}, {"member": "e⁻ + ZrCl3 → ZrCl2 + Cl⁻", "ωB97M-V": 1.68, "PBE0-D3(BJ)": 1.69, "r²SCAN-D4": 1.72, "B2GP-PLYP-D3(BJ)": 1.78, "CCSD(T)": 1.76}], "agreement": {"margin": 0.05, "all methods": {"on_each_member's_sign": {"agree": 3, "disagree": 0}, "on_each_pair's_order": {"agree": 2, "disagree": 0, "too_close_to_tell": 1}}, "PBE0-D3(BJ) against ωB97M-V": {"on_each_member's_sign": {"agree": 3, "disagree": 0}, "on_each_pair's_order": {"agree": 2, "disagree": 0, "too_close_to_tell": 1}, "mean_difference": 0.0, "mean_absolute_difference_as_percent_of_the_mean_size": 0.4, "mean_absolute_difference_in_changes_between_members_as_percent_of_their_mean_size": 15.4}, "r²SCAN-D4 against ωB97M-V": {"on_each_member's_sign": {"agree": 3, "disagree": 0}, "on_each_pair's_order": {"agree": 2, "disagree": 0, "too_close_to_tell": 1}, "mean_difference": 0.0167, "mean_absolute_difference_as_percent_of_the_mean_size": 1.0, "mean_absolute_difference_in_changes_between_members_as_percent_of_their_mean_size": 30.8}, "B2GP-PLYP-D3(BJ) against ωB97M-V": {"on_each_member's_sign": {"agree": 3, "disagree": 0}, "on_each_pair's_order": {"agree": 2, "disagree": 0, "too_close_to_tell": 1}, "mean_difference": 0.09, "mean_absolute_difference_as_percent_of_the_mean_size": 5.1, "mean_absolute_difference_in_changes_between_members_as_percent_of_their_mean_size": 15.4}, "CCSD(T) against ωB97M-V": {"on_each_member's_sign": {"agree": 3, "disagree": 0}, "on_each_pair's_order": {"agree": 2, "disagree": 0, "too_close_to_tell": 1}, "mean_difference": 0.07, "mean_absolute_difference_as_percent_of_the_mean_size": 4.0, "mean_absolute_difference_in_changes_between_members_as_percent_of_their_mean_size": 15.4}}}, {"quantity": "the threshold at 0 K of dissociative ionisation, in eV", "methods_and_checks": ["A threshold is the least energy that an electron has to bring for the parts at rest, with no barrier or resonance calculated, and a negative one means that the step gives out energy. Single points in PySCF, in a triple-zeta basis with diffuse functions (quadruple zeta for CCSD(T)), on ωB97X-D3(BJ) structures, with a shared spin–orbit shift and, unless the value is vertical, zero-point energy. A member may never have been made. Each ion has the lowest form that any start reached. Other isomers weren't searched for, and may lie lower. The check that follows covers only the members that are marked as within it. On 16 measured thresholds of dissociative ionisation (of halomethanes, three hydrides and three carbonyls), ωB97M-V is off by a mean of 0.25 eV (2.1%), which passes the limit of 3% that was set beforehand, as do its trends."], "members": [{"member": "e⁻ + ZrFCl2 → ZrFCl⁺ + Cl + 2 e⁻", "ωB97M-V": 12.5, "PBE0-D3(BJ)": 12.51, "r²SCAN-D4": 12.56, "B2GP-PLYP-D3(BJ)": 12.58, "CCSD(T)": 12.59}, {"member": "e⁻ + ZrCl3 → ZrCl2⁺ + Cl + 2 e⁻", "ωB97M-V": 12.47, "PBE0-D3(BJ)": 12.44, "r²SCAN-D4": 12.49, "B2GP-PLYP-D3(BJ)": 12.52, "CCSD(T)": 12.54}], "agreement": {"margin": 0.05, "all methods": {"on_each_member's_sign": {"agree": 2, "disagree": 0}, "on_each_pair's_order": {"agree": 0, "disagree": 0, "too_close_to_tell": 1}}, "PBE0-D3(BJ) against ωB97M-V": {"on_each_member's_sign": {"agree": 2, "disagree": 0}, "on_each_pair's_order": {"agree": 0, "disagree": 0, "too_close_to_tell": 1}, "mean_difference": -0.01, "mean_absolute_difference_as_percent_of_the_mean_size": 0.2, "mean_absolute_difference_in_changes_between_members_as_percent_of_their_mean_size": null}, "r²SCAN-D4 against ωB97M-V": {"on_each_member's_sign": {"agree": 2, "disagree": 0}, "on_each_pair's_order": {"agree": 0, "disagree": 0, "too_close_to_tell": 1}, "mean_difference": 0.04, "mean_absolute_difference_as_percent_of_the_mean_size": 0.3, "mean_absolute_difference_in_changes_between_members_as_percent_of_their_mean_size": null}, "B2GP-PLYP-D3(BJ) against ωB97M-V": {"on_each_member's_sign": {"agree": 2, "disagree": 0}, "on_each_pair's_order": {"agree": 0, "disagree": 0, "too_close_to_tell": 1}, "mean_difference": 0.065, "mean_absolute_difference_as_percent_of_the_mean_size": 0.5, "mean_absolute_difference_in_changes_between_members_as_percent_of_their_mean_size": null}, "CCSD(T) against ωB97M-V": {"on_each_member's_sign": {"agree": 2, "disagree": 0}, "on_each_pair's_order": {"agree": 0, "disagree": 0, "too_close_to_tell": 1}, "mean_difference": 0.08, "mean_absolute_difference_as_percent_of_the_mean_size": 0.6, "mean_absolute_difference_in_changes_between_members_as_percent_of_their_mean_size": null}}}, {"quantity": "the threshold at 0 K of dissociative attachment, with the electron on what remains, in eV", "methods_and_checks": ["A threshold is the least energy that an electron has to bring for the parts at rest, with no barrier or resonance calculated, and a negative one means that the step gives out energy. Single points in PySCF, in a triple-zeta basis with diffuse functions (quadruple zeta for CCSD(T)), on ωB97X-D3(BJ) structures, with a shared spin–orbit shift and, unless the value is vertical, zero-point energy. A member may never have been made. Each ion has the lowest form that any start reached. Other isomers weren't searched for, and may lie lower. Thresholds of attachment aren't checked against measurements."], "members": [{"member": "e⁻ + ZrFCl2 → ZrFCl⁻ + Cl", "note": "The methods disagree on the spin of ZrFCl⁻: the quartet is lower in r²SCAN-D4, by up to 0.04 eV. The relaxed ZrFCl⁻ is taken as the doublet in every method.", "ωB97M-V": 4.01, "PBE0-D3(BJ)": 4.19, "r²SCAN-D4": 4.39, "B2GP-PLYP-D3(BJ)": 4.07, "CCSD(T)": 3.94}, {"member": "e⁻ + ZrCl3 → ZrCl2⁻ + Cl", "ωB97M-V": 3.72, "PBE0-D3(BJ)": 3.95, "r²SCAN-D4": 3.96, "B2GP-PLYP-D3(BJ)": 3.82, "CCSD(T)": 3.7}], "agreement": {"margin": 0.05, "all methods": {"on_each_member's_sign": {"agree": 2, "disagree": 0}, "on_each_pair's_order": {"agree": 1, "disagree": 0}}, "PBE0-D3(BJ) against ωB97M-V": {"on_each_member's_sign": {"agree": 2, "disagree": 0}, "on_each_pair's_order": {"agree": 1, "disagree": 0}, "mean_difference": 0.205, "mean_absolute_difference_as_percent_of_the_mean_size": 5.3, "mean_absolute_difference_in_changes_between_members_as_percent_of_their_mean_size": 17.2}, "r²SCAN-D4 against ωB97M-V": {"on_each_member's_sign": {"agree": 2, "disagree": 0}, "on_each_pair's_order": {"agree": 1, "disagree": 0}, "mean_difference": 0.31, "mean_absolute_difference_as_percent_of_the_mean_size": 8.0, "mean_absolute_difference_in_changes_between_members_as_percent_of_their_mean_size": 48.3}, "B2GP-PLYP-D3(BJ) against ωB97M-V": {"on_each_member's_sign": {"agree": 2, "disagree": 0}, "on_each_pair's_order": {"agree": 1, "disagree": 0}, "mean_difference": 0.08, "mean_absolute_difference_as_percent_of_the_mean_size": 2.1, "mean_absolute_difference_in_changes_between_members_as_percent_of_their_mean_size": 13.8}, "CCSD(T) against ωB97M-V": {"on_each_member's_sign": {"agree": 2, "disagree": 0}, "on_each_pair's_order": {"agree": 1, "disagree": 0}, "mean_difference": -0.045, "mean_absolute_difference_as_percent_of_the_mean_size": 1.2, "mean_absolute_difference_in_changes_between_members_as_percent_of_their_mean_size": 17.2}}}]}